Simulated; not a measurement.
{"formula": "LaTaO4", "space_group": "Pbca", "property": "core-level shift in X-ray photoemission", "of": {"line": "O 1s", "reference": "IrO₂, in space group 136"}, "method": {"name": "r²SCAN without spin–orbit coupling, with a core electron taken out of one atom in a supercell of 96 atoms, and the valence electrons relaxed (ΔSCF). Our own script subtracts the reference crystal's result", "program": "VASP 6.6.1, with our DFT code and pydefect 0.10.1 for a charged supercell's images", "known_error": "In our tests on 16 lines of oxides with a gap, 11 shifts were 0.4 to 1.5 eV above the measured ones, by 1.1 on average, and the others, which were Ti's and those of the narrow-gap Bi₂O₂Se, were up to 0.8 below them."}, "notes": ["The hole leaves the supercell charged. The screening part includes a correction of +0.40 eV for its periodic images, with the electrons' permittivity of 4.5 to 4.8 that our DFT code gives in r²SCAN.", "Counted from the valence band's top, as the known error's measurements of such crystals are too, a shift tells as much of that top as of the atom's charge. Counted from the Fermi level, as most spectra are, the line would lie higher by up to that top's real distance from the conduction band. The top is r²SCAN's, whose error differs between kinds of state, so a small shift between two crystals with unlike tops may be the functional's.", "The sites of O are numbered as the structure lists them, and a value without a site is the mean over its atoms.", "A positive shift is a higher binding energy than the reference's. The initial-state part is from the level's depth in the ground state, and the screening part is positive where the hole is screened less well than in the reference. Satellites, vibrations and surfaces are left out.", "The level's depth is from the crystal's own cell, and the screening part from two runs of the supercell with the same settings, with the hole and without. There the hole's atom is a species of its own, and the others may have softer PAW files.", "The reference was calculated at its measured structure.", "The remaining notes are on the crystal's structure and ground state.", "A real form can lie above another if it is made at high pressure or temperature. DFT can also misrank two forms, as r²SCAN puts rutile above anatase, and hcp Co above bcc.", "In a wide-gap oxide of Ti, V, Nb, Ta, Mo or W, the gap in r²SCAN is typically 0 to 15% below the measured edge of absorption, by our tests."], "values": {"binding_energy_from_the_valence_band_top_eV": 527.85, "binding_energy_shift_eV": -2.15, "initial_state_part_eV": -3.54, "screening_part_eV": 1.39, "binding_energy_from_the_valence_band_top_by_site_eV": {"O1": 527.92, "O2": 527.59, "O3": 527.59, "O4": 528.31}, "binding_energy_shift_by_site_eV": {"O1": -2.08, "O2": -2.41, "O3": -2.41, "O4": -1.69}, "initial_state_part_by_site_eV": {"O1": -3.46, "O2": -3.76, "O3": -3.76, "O4": -3.18}, "screening_part_by_site_eV": {"O1": 1.37, "O2": 1.34, "O3": 1.35, "O4": 1.49}, "counted_from": "the valence band's top", "reference_counted_from": "the Fermi level"}, "structure": {"cell": {"a": 7.523, "b": 7.962, "c": 11.1}, "sites": [["La", "8c", 0.247, 0.1275, 0.0262], ["Ta", "8c", 0.0003, 0.6156, 0.7503], ["O", "8c", 0.0021, 0.1265, 0.2472], ["O", "8c", 0.07, 0.122, 0.5801], ["O", "8c", 0.0685, 0.6266, 0.5793], ["O", "8c", 0.2499, 0.126, 0.8067]], "relaxed_in": "r²SCAN", "starting_structure": "a calculated one from the Materials Project"}, "ground_state": {"method": "r²SCAN", "program": "our DFT code", "energy_above_hull_meV_per_atom": 19, "magnetic_order": "none"}, "notes_on_the_results": {"notes": ["The remaining notes are on the crystal's structure and ground state.", "The crystal's structure is within 0.1 Å of space group Pbcm.", "The crystal lies 19 meV per atom above another structure of this formula, a measured one (COD 1528966) in space group P2_1/c."]}, "run_times": {"this_property": ["Our DFT code, r²SCAN DFPT permittivity and Born charges with their ground state (48 atoms, 18 k-points, further k-points of its own for the field's response): 78 s on 16 vCPUs (AMD EPYC).", "pydefect, image-charge correction: 1 s on 4 vCPUs (AMD EPYC).", "Its runs, timed or not, include those on its reference."]}}